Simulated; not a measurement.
{"formula": "Ca2Pd7ZnP3", "space_group": "I-4m2", "property": "Bader charges", "method": {"name": "r²SCAN, with Bader's analysis of the density", "program": "our DFT code", "known_error": "In our tests on over 100 crystals, our DFT code's and VASP's mean charges of an element differed by 0.01 e in the median, and by about 0.3 e at most, in perchlorates, where our DFT code's match a calculation with all the electrons."}, "notes": ["Sites are numbered by element in the order of the structure's list, and are given only where an element's atoms differ by 0.05 e or more.", "A Bader charge is not an oxidation state: in a salt it's usually smaller, and in an alloy it also counts how the atoms share the space.", "Our own script averages the atoms' charges, and gives any maximum of the density on a bond between two like atoms of a non-metal or metalloid to those atoms.", "Electrons between the atoms, as in an electride, count as an atom's unless the density has a maximum there."], "values": {"mean_charges_e": {"Ca": 1.44, "Pd": -0.3, "Zn": 0.52, "P": -0.43}, "charges_of_unlike_sites_e": {"Pd1": -0.23, "Pd2": -0.45, "Pd3": -0.24, "Pd4": -0.24, "P1": -0.53, "P2": -0.39}, "mean_basin_volumes_Å3": {"Ca": 12.8, "Pd": 18.3, "Zn": 12.0, "P": 17.2}}, "structure": {"cell": {"a": 4.089, "c": 25.966}, "sites": [["Ca", "4e", 0, 0, 0.337], ["Pd", "2a", 0, 0, 0], ["Pd", "4e", 0, 0, 0.2092], ["Pd", "4f", 0, 0.5, 0.0704], ["Pd", "4f", 0, 0.5, 0.5714], ["Zn", "2b", 0, 0, 0.5], ["P", "2c", 0, 0.5, 0.25], ["P", "4e", 0, 0, 0.1198]], "relaxed_in": "r²SCAN", "starting_structure": "a calculated one, made by putting other elements into a structure from the Materials Project or the Crystallography Open Database and relaxing it with the learned potential PET-OMat"}, "ground_state": {"method": "r²SCAN", "program": "our DFT code", "energy_above_hull_meV_per_atom": 0, "magnetic_order": "none"}, "run_times": {"this_property": ["Our DFT code, r²SCAN single point with Bader charges (13 atoms, 400 k-points): 47 s on 4 vCPUs (AMD EPYC)."]}}